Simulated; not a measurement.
{"formula": "CsCr4VSe8", "space_group": "P-1", "property": "relaxed structure and formation energy", "method": {"name": "r²SCAN", "program": "dft", "known_error": "On compounds other than oxides and halides in our tests, it missed measured formation enthalpies by 0.06 eV per atom and volumes by 1.6% on average. Its competing phases and elements may have used any of our builds. Put on one zero, their energies agreed within 0.13 meV per atom in nine of ten, but about one magnetic run in fifty ended in another state."}, "notes": ["A learned potential took the relaxation's first steps, and DFT finished it. No distortion of lower symmetry was looked for, except any that an order of spins or orbitals brings, so the crystal may be unstable against one.", "In our tests the cohesive energies of 22 transition metals missed by 0.4 eV per atom on average, and a compound carries its elements' errors in proportion.", "A label such as Cr1 counts that element's sites, in the structure's order.", "The formation energy is relative to bcc Cs, antiferromagnetic bcc Cr, bcc V and trigonal Se.", "r²SCAN can choose the wrong magnetic order, or give one to a crystal that really has none."], "caution": "Some of these results are doubtful; see the notes after them.", "structure": {"cell": {"a": 3.707, "b": 9.245, "c": 9.632, "alpha": 104.14, "beta": 100.31, "gamma": 90.1}, "sites": [["Cs", "1a", 0, 0, 0], ["Cr", "2i", 0.1638, 0.4815, 0.3188], ["Cr", "2i", 0.2078, 0.8349, 0.4097], ["V", "1e", 0.5, 0.5, 0], ["Se", "2i", 0.0785, 0.6554, 0.1521], ["Se", "2i", 0.2599, 0.3436, 0.5227], ["Se", "2i", 0.323, 0.0117, 0.6562], ["Se", "2i", 0.402, 0.6669, 0.8222]], "relaxed_in": "r²SCAN", "before_relaxation": {"source": "a calculated one, made by putting other elements into a structure from the Materials Project or the Crystallography Open Database and relaxing it with the learned potential PET-OMat", "space_group": "C2/m", "cell": {"a": 19.105, "b": 3.706, "c": 9.251, "beta": 104.51}, "sites": [["Cs", "2a", 0, 0, 0], ["Cr", "4i", 0.1594, 0, 0.482], ["Cr", "4i", 0.205, 0, 0.8331], ["V", "2d", 0, 0.5, 0.5], ["Se", "4i", 0.0761, 0, 0.6556], ["Se", "4i", 0.261, 0, 0.3437], ["Se", "4i", 0.3269, 0, 0.0126], ["Se", "4i", 0.4106, 0, 0.6658]]}}, "values": {"formation_energy_eV_per_atom": -0.979, "cohesive_energy_eV_per_atom": 3.8, "band_gap_eV": 0.3, "gap_is_direct": false, "least_direct_gap_eV": 0.4, "density_g_per_cm3": 5.4, "volume_Å3_per_atom": 22.47, "magnetic_order": "ferromagnetic", "kind_of_order_is_decided_in_this_method": true, "net_moment_μB_per_formula_unit": 14.0, "dimensions_of_bonding": 3, "is_polar": false, "nearest_neighbours_Å": {"Cr–Se": 2.49, "V–Se": 2.54, "Cs–Se": 3.6}, "neighbours": {"Cs": "10 Se at 3.60 to 3.81 Å and 2 Cs at 3.71 Å", "Cr1 and Cr2": "6 Se at 2.49 to 2.67 Å [CrSe₆ octahedron, angles 85 to 96°]", "V": "6 Se (2 at 2.54, 2 at 2.55 and 2 at 2.58 Å) [VSe₆ octahedron]", "Se1": "2 Cr at 2.52 and 2.59 Å, 2 V at 2.54 and 2.58 Å and 1 Cs at 3.81 Å", "Se2": "5 Cr (1 at 2.57, 2 at 2.66 and 2 at 2.67 Å)", "Se3": "3 Cr (2 at 2.50 and 1 at 2.51 Å) and 2 Cs at 3.74 and 3.80 Å", "Se4": "2 Cr at 2.49 Å, 1 V at 2.55 Å and 2 Cs at 3.60 and 3.66 Å"}, "shortest_distances_of_other_pairs_Å": {"Cr–Cr": 3.17, "Cr–V": 3.55, "V–V": 3.71}}, "notes_on_the_results": {"notes": ["The crystal's relaxation began in space group C2/m with 14 atoms in the primitive cell, and didn't keep that symmetry.", "Through its 6 Se, Cr1 shares a face with 1 Cr, edges with 4 Cr and 2 V, and corners with 4 Cr (Cr–Se–Cr 129 to 132°). Through its 6 Se, Cr2 shares a face with 1 Cr, edges with 4 Cr, and corners with 4 Cr (Cr–Se–Cr 129 to 132°) and 2 V. Through its 6 Se, V shares edges with 4 Cr and 2 V, and corners with 4 Cr. That count leaves out Cs.", "No energy above the hull was calculated in this method.", "The band gap is indirect, from a point near k = (0.15, 0.29, 0.15) to the zone-boundary point k = (0.5, 0.5, −0.5). Both edges of the gap belong to the majority spin. The least direct gap within one spin lies at a point near k = (0.15, 0.29, 0.15). Here k is in the reciprocal axes of the conventional cell.", "Without a U, the gap in r²SCAN of a compound with moments on an open d shell can be several times too narrow.", "The d electrons can settle in several states here, and a plain start needn't reach the lowest. So after a first relaxation and search of the magnetic orders, the DFT code searched for it, on coarse settings and with no symmetry imposed. The r²SCAN structure and order were then found again, starting from that search's orbitals. A lower state may still exist, as in a larger cell. Each search of the orbitals was also tried with a negligible U, of 10⁻⁶ eV, which can change where it ends. The crystal isn't compared with competing phases, since their orbitals weren't searched in that way."]}, "run_times": {"relaxation_and_ground_state": ["The learned potential PET-OMat, first guess at the structure, which DFT may not use (14 atoms): 8 s on 4 vCPUs (AMD EPYC).", "r²SCAN single point (14 atoms, 36 k-points, spin-polarised): 36 s on 4 vCPUs (Intel Xeon).", "r²SCAN single point, 35 runs: from 17 s (28 atoms, 96 k-points, spin-polarised, light settings) to 5.6 min (56 atoms, 108 k-points, spin-polarised) on 16 vCPUs, summing to 40 min.", "r²SCAN relaxation, 5 runs (spin-polarised): from 14 s (14 atoms, 80 k-points, 5 steps) to 67 s (14 atoms, 144 k-points, 5 steps) on 16 vCPUs, summing to 3.3 min.", "r²SCAN search for the lowest filling of the orbitals, 2 runs (14 atoms, 10 k-points, spin-polarised, light settings): 36 s to 2.7 min each on 8 vCPUs (Intel Xeon).", "r²SCAN search for the lowest filling of the orbitals, 4 runs (spin-polarised, light settings): from 60 s to 4.8 min (both of those: 14 atoms, 12 k-points) on 4 vCPUs (Intel Xeon), summing to 13 min.", "r²SCAN single point (14 atoms, 80 k-points, spin-polarised): 1.9 min on 8 vCPUs (Intel Xeon).", "r²SCAN single point, 47 runs: from 54 s (14 atoms, 72 k-points, light settings) to 26 min (28 atoms, 36 k-points, spin-polarised, light settings) on 4 vCPUs (Intel Xeon), summing to 6.9 h.", "r²SCAN single point (56 atoms, 24 k-points, spin-polarised, light settings): 13 min on 16 vCPUs (Intel Xeon).", "r²SCAN relaxation, 2 runs (14 atoms, 72 k-points, spin-polarised): 11 min (7 steps) and 32 min (9 steps) on 4 vCPUs (Intel Xeon).", "r²SCAN relaxation, 6 runs (spin-polarised): from 3.9 min (14 atoms, 144 k-points, 2 steps) to 27 min (28 atoms, 72 k-points, 5 steps) on 16 vCPUs (Intel Xeon), summing to 80 min.", "r²SCAN single point with band energies (14 atoms, 144 k-points, bands at 234 k-points, spin-polarised): 5.1 min on 16 vCPUs (Intel Xeon).", "r²SCAN single point with band energies, 2 runs (14 atoms, 144 k-points, spin-polarised): 5.8 min (bands at 30 k-points) and 6.6 min (bands at 46 k-points) on 4 vCPUs (Intel Xeon).", "Together these used 71 vCPU-hours."]}}